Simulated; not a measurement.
{"formula": "VRu2Pd", "space_group": "P4/mmm", "property": "Mössbauer parameters", "of": {"nucleus": "99Ru"}, "method": {"name": "r²SCAN", "program": "dft", "known_error": "In our tests its isomer shifts missed 11 measured ones by 0.06 mm/s on average, of a range of 1.9."}, "notes": ["The parameters are for atoms at rest. Velocities are for the γ ray of 89.4 keV. The coupling is eQVzz, for the excited level's tabulated quadrupole moment Q of +231 mb (Stone, IAEA, INDC(NDS)-0833, 2021).", "The isomer shift is against Ru metal, from the density at the nucleus by a straight line that is fitted to the measured shifts of 11 sites. Four of those are complex ions, which we calculated in salts of our own choice. We haven't compared this nucleus's calculated couplings with measured ones."], "values": {"sites": {"Ru": {"isomer_shift_mm_per_s": -0.01, "quadrupole_coupling_mm_per_s": -0.08, "Vzz_1e21_V_per_m2": -1.0, "asymmetry": 0.0, "Vzz_axis": "at right angles to c"}}}, "structure": {"cell": {"a": 3.812, "c": 3.751}, "sites": [["V", "1a", 0, 0, 0], ["Ru", "2e", 0, 0.5, 0.5], ["Pd", "1c", 0.5, 0.5, 0]], "relaxed_in": "r²SCAN", "starting_structure": "a calculated one from the Alexandria database"}, "ground_state": {"method": "r²SCAN", "program": "dft", "energy_above_hull_meV_per_atom": 110, "magnetic_order": "none"}, "notes_on_the_results": {"notes": ["By Löwdin's projections, Ru's d orbitals hold 7.30 electrons, and dxy + dx²−y² − (dxz + dyz)/2 − dz² is +0.06, with z along the axis of Vzz. These counts move charge from anions to cations, so they compare only between sites with like neighbours, and to about 0.03 electron. A positive imbalance makes Vzz more positive, but uneven p orbitals, which aren't counted, often outweigh it."]}, "run_times": {"this_property": ["r²SCAN single point with electric field gradients (4 atoms, 18,000 k-points): 20 s on 16 vCPUs (Intel Xeon).", "r²SCAN single point with electric field gradients (4 atoms, 6,750 k-points): 38 s on 4 vCPUs (Intel Xeon).", "r²SCAN single point (4 atoms, 3,920 k-points): 36 s on 4 vCPUs (Intel Xeon).", "Together these used 10 vCPU-minutes."]}}